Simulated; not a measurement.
{"film": "amorphous In–Ga oxide (In:Ga = 1:2)", "defect": "two H in an oxygen vacancy", "method": "Plane-wave PAW DFT in VASP 6.6.1, with the potentials In_d, Ga_d_GW, Zn, O and H, at 450 eV, in a periodic amorphous cell of about 72 metal atoms, made self-consistent at the one k-point (¼, ¼, ¼). Each run begins with a rough one in PBEsol, which in a charged cell gives a BRMIX warning, as it starts from neutral atoms. Every run is a single point at a structure that r²SCAN relaxed in our DFT code, in a cell that a learned potential had quenched. A defect's structure is a minimum from a search about one site. It needn't be the lowest there, nor its charge the stable one. The cell has one defect for about 100 O, and a uniform background cancels any charge. Its O are matched to the perfect film's by the least movement, which also names any vacant site, and a distance from the defect is from the nearest of that site and its H. r²SCAN and LAK are meta-GGAs, and HSE06 is a screened hybrid. A shift is a core electron's binding energy, as XPS sees it, less its element's mean in the perfect cell. An initial-state shift has no hole, and is that of the depth of r²SCAN's 1s level, for the metals too. A shift with the hole comes from the cost in total energy of taking an electron from one atom's O 1s, In 3d, Ga 2p or Zn 2p shell and out of the cell, while the valence electrons relax, without spin, and the atoms and the other core electrons are held. That cost less the 1s level's depth is set against its mean over eight O, or two atoms of that metal, drawn at random from the perfect cell, and the difference is added to the initial-state shift. A defect's cell is aligned with the perfect one on the levels of the half of the atoms that lie furthest from the defect. The atoms described are any hydroxyl's O, the nearest metal to any H on metal and, where electrons are trapped, the nearby metal or pair of metals whose spheres gain most s electrons in r²SCAN. Beside an H, those must also match the metals that hold the electrons in our DFT code. If that leaves no O or no metal, the most changed one is added, which is that within 4 Å whose 1s level the defect moves most, up or down. In, Ga and Zn count as bonded to O within 2.65, 2.35 and 2.5 Å, and to H within 2.45, 2.2 and 2.25, and H to O within 1.3.", "film's_making": "The film is modelled by 8 cubic, periodic and stoichiometric cells of 180 atoms, with no surface and no hydrogen of their own. A learned potential cooled each from a melt, at 10 K/ps from 1,900 to 700 K, at no pressure. r²SCAN relaxed the cells to zero pressure, though a cube keeps a shear stress of about 1 GPa, and aged them: it put a vacancy (neutral, and +2) or a proton at each O, or a hydride beside each metal atom, relaxed, undid that and relaxed again, and kept any form that was over 0.04 eV lower with no O–O or metal–metal bond. A wider search can still find lower ones. A sputtered or ALD film isn't made so, and its structure may differ.", "known_errors": "An initial-state shift can have the wrong sign beside a defect: in our first 450 or so defects, r²SCAN's hole added 0.4 to 1.0 eV at a hydroxyl, and took 0.3 to 1.0 eV from a metal with trapped electrons, 0.2 ± 0.1 from a hydride's metal and 0.1 ± 0.2 from an O beside a vacancy. Beside a charged defect that was alone, with no free carriers, the shifts would be roughly 0.2 eV higher for each positive charge and lower for each negative one, which can be 100% of them, and that isn't added. The few drawn atoms leave the zero of the shifts with a hole unsure by about 0.04 eV, or 8% of a shift of 0.5 eV. In five defects' cells, a cutoff of 600 eV or four k-points moved r²SCAN's shifts by at most 0.01 eV, or 2% of their mean size. Between gases, such shifts were within about 5% of those of PySCF with all electrons, though each metal had only two or three gases. No larger cell was tried, and no second code has repeated a film.", "lab_check": "Against hydroxyls' measured O 1s shifts in eight crystalline hydroxides and oxyhydroxides, r²SCAN's were 14% (0.16 eV) off on average, mostly too small, which passes our bar of 25%. LAK's and HSE06's were 12% off. In amorphous InGaZnO₄, ZnGa₂O₄ and ZnAl₂O₄, seven separations of O 1s from a metal's line, less the same in that metal's own oxide, were 92% (0.23 eV) off in r²SCAN, which misses that bar, though the sources themselves scatter by 0.1 to 0.3 eV. The shifts of metal–metal bonds in GaSe and InSe had the right sign and were 33% too small, but are too few for a test. No shift at a vacancy or a hydride was checked.", "series": "XPS shifts: pairs of H in oxygen vacancies in amorphous In–Ga oxide (In:Ga = 1:2)", "cell": {"name": "cell 6, site 92", "atoms_with_no_defect": "In24 Ga48 O108", "side_Å": 13.07, "film's_density_g/cm³": 5.82}, "charge": "+2", "hydrogen_is": "one H on metal and a hydroxyl", "metals_about_the_vacant_site_in_the_perfect_film": "Ga2", "atoms_within_4_Å_of_the_defect_or_described_below,_by_their_numbers_in_this_cell,_xyz_in_Å": "the vacant site: -0.01 -0.49 -0.20; H 179: 0.00 0.00 0.00; H 180: -0.26 -1.10 3.10; O 94: 0.66 -1.16 3.41; Ga 36: -1.37 0.09 0.91; Ga 32: 0.95 1.14 -0.80; O 118: -1.85 -1.19 2.13; In 18: 1.09 -2.99 2.29; O 121: 2.26 -0.05 -1.05; O 122: -1.67 -0.63 5.09; Ga 50: -2.59 -0.25 3.58; In 5: 0.39 -0.90 5.55; O 146: -2.53 0.51 -0.38; O 165: -0.87 1.36 2.20; Ga 25: 2.06 -2.05 -0.93; O 116: 0.65 -2.20 -2.26; O 143: 2.14 -1.78 0.93; O 176: 0.22 1.15 -2.54; O 115: 1.96 1.10 1.70; Ga 33: 0.78 1.56 3.06; O 172: 0.86 1.20 4.87; O 125: -1.61 -0.88 -2.87; O 88: 1.24 2.89 -0.36; O 150: 0.49 -4.04 4.04; O 174: -0.53 -3.58 1.07; In 19: -1.39 -2.91 -1.94; O 175: -2.77 -2.46 -0.53; In 17: -2.06 1.25 -2.47; In 4: -2.58 -3.19 1.51; Ga 71: 3.09 -0.36 1.66; In 12: 0.42 -0.69 -3.74; O 134: -1.73 -3.32 5.86; O 141: -1.58 3.22 -1.38; Ga 69: -1.19 -4.55 4.49; O 155: -3.27 1.36 3.11; O 157: -2.71 -4.08 3.50; O 128: -4.09 -1.26 4.15", "atoms": [{"line": "O 1s of atom 94", "is": "a hydroxyl's O", "neighbours_(and_how_many_O_each_metal_has)": "In at 2.17 Å (5 O), In at 2.19 Å (6 O); H at 0.979 Å", "from_the_defect_Å": 0.98, "in_the_perfect_film": "Ga at 1.86 Å (4 O), In at 2.10 Å (6 O), In at 2.12 Å (5 O)", "moved_from_there_Å": 0.08, "initial-state_shift_in_r²SCAN_eV": 0.63, "of_which_the_change_from_the_perfect_film_eV": 0.79, "shift_with_the_hole_eV": {"r²SCAN": 0.97, "LAK": 1.1, "HSE06": 0.98}}, {"line": "Ga 2p of atom 36", "is": "the nearest metal to an H on metal", "neighbours": "O at 1.79, 1.83 and 1.88 Å; H at 1.65 Å; nearest metal Ga at 2.96 Å", "from_the_defect_Å": 1.65, "in_the_perfect_film": "O at 1.79, 1.81, 1.82 and 1.93 Å; nearest metal Ga at 2.98 Å", "moved_from_there_Å": 0.29, "initial-state_shift_in_r²SCAN_eV": 0.74, "of_which_the_change_from_the_perfect_film_eV": 1.14, "shift_with_the_hole_eV": {"r²SCAN": 0.53, "LAK": 0.52, "HSE06": 0.58}}], "other_atoms_within_4_Å": {"columns": "the atom (and its neighbours), its distance from the defect in Å, its initial-state shift in r²SCAN, and the change in that from the perfect film, in eV", "rows": ["Ga 32 (3 O and 1 H, was 4 O) 1.69 0.97 0.84", "O 118 (InGa2) 1.86 0.61 0.60", "In 18 (6 O) 2.46 -0.19 0.04", "O 121 (Ga3) 2.47 0.17 0.36", "O 122 (In2Ga, was In2Ga2) 2.48 -0.22 -0.18", "Ga 50 (4 O) 2.52 -0.02 0.16", "In 5 (5 O) 2.54 0.54 0.01", "O 146 (In2Ga) 2.61 0.00 0.34", "O 165 (Ga3) 2.69 0.47 0.32", "Ga 25 (5 O) 2.69 -0.04 0.05", "O 116 (In3Ga) 2.75 0.65 0.07", "O 143 (InGa2) 2.75 0.25 0.19", "O 176 (In2Ga2) 2.80 0.90 0.26", "O 115 (InGa2) 2.82 0.59 0.12", "Ga 33 (4 O) 2.85 0.63 0.49", "O 172 (InGa2) 3.11 0.57 0.36", "O 125 (In3Ga) 3.14 -0.13 0.01", "O 88 (InGa2, was InGa3) 3.16 0.98 0.27", "O 150 (In2Ga) 3.18 -0.20 -0.02", "O 174 (In3) 3.22 -0.33 0.09", "In 19 (5 O) 3.28 0.37 -0.04", "O 175 (In2Ga) 3.41 0.03 0.00", "In 17 (7 O) 3.45 -0.06 0.05", "In 4 (6 O) 3.50 -0.40 0.19", "Ga 71 (4 O) 3.52 0.46 0.11", "In 12 (5 O) 3.57 0.69 0.06", "O 134 (Ga3) 3.84 0.28 0.01", "O 141 (InGa2) 3.84 -0.17 0.03", "Ga 69 (4 O) 3.84 -0.04 -0.05", "O 155 (InGa2) 3.88 -0.06 0.14", "O 157 (InGa2) 3.88 0.30 -0.04", "O 128 (Ga3) 3.97 0.42 0.25"]}, "initial-state_shifts_in_r²SCAN_of_the_cell's_106_O_other_than_a_hydroxyl's": {"mean_change_from_the_perfect_film_of_the_20_within_4_Å_eV": 0.16, "greatest_eV": {"here": 0.98, "at_the_same_sites_in_the_perfect_film": 0.96}, "number_over_+0.8_eV": {"here": 4, "at_the_same_sites_in_the_perfect_film": 2}}, "rough_addition_to_the_shifts_beside_the_defect_if_it_were_alone,_with_no_background_or_free_carriers,_as_a_point_charge_in_the_film's_calculated_static_permittivity_eV": 0.4, "mean_seconds_for_one_hole_on_16_vCPUs,_with_the_last_two_starting_from_r²SCAN's_orbitals": {"the start in PBEsol": 194, "r²SCAN": 342, "LAK": 505, "HSE06": 2767}, "run_times": ["r²SCAN ground state, with core levels and field gradients, in VASP, 2 runs (180 to 181 atoms): 660 to 742 s each on 16 vCPUs (Intel Xeon).", "single points with a core hole in r²SCAN, then LAK, then HSE06, in VASP, 2 runs (181 atoms): 3,602 to 4,019 s each on 16 vCPUs (AMD EPYC).", "LAK ground state, with core levels and field gradients, in VASP (181 atoms): 1,559 s on 16 vCPUs (AMD EPYC).", "HSE06 ground state, with core levels and field gradients, in VASP (181 atoms): 2,800 s on 16 vCPUs (Intel Xeon)."]}